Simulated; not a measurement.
{"formula": "Mg4Ag2Zn3", "space_group": "P-3m1", "property": "relaxed structure and formation energy", "method": {"name": "r²SCAN", "program": "dft", "known_error": "On alloys and other crystals with few anions or none in our tests, it missed measured formation enthalpies by 0.05 eV per atom and volumes by 1.5% on average. Its competing phases and elements may have used any of our builds. Put on one zero, their energies agreed within 0.13 meV per atom in nine of ten, but about one magnetic run in fifty ended in another state."}, "notes": ["A learned potential took the relaxation's first steps, and DFT finished it. No distortion of lower symmetry was looked for, except any that an order of spins or orbitals brings, so the crystal may be unstable against one.", "The hull is built from a list of measured and predicted phases of these elements, in the same method. Most of those were relaxed by a learned potential and then loosely by DFT, which in a few left the potential's cell as it was.", "In our tests the cohesive energies of 22 transition metals missed by 0.4 eV per atom on average, and a compound carries its elements' errors in proportion.", "The states at the Fermi level are averaged over about 0.1 eV.", "A label such as Mg1 counts that element's sites, in the structure's order.", "The formation energy is relative to hcp Mg, fcc Ag and hcp Zn.", "Our list of phases has no other structure of this formula, so none was compared."], "structure": {"cell": {"a": 4.575, "c": 8.616}, "sites": [["Mg", "2c", 0, 0, 0.3276], ["Mg", "2d", "1/3", "2/3", 0.1126], ["Ag", "2d", "1/3", "2/3", 0.7849], ["Zn", "1a", 0, 0, 0], ["Zn", "2d", "1/3", "2/3", 0.4726]], "relaxed_in": "r²SCAN", "before_relaxation": {"source": "a calculated one from the Alexandria database", "space_group": "C2/m", "cell": {"a": 8.202, "b": 4.55, "c": 8.645, "beta": 92.95}, "sites": [["Mg", "4i", 0.0115, 0, 0.3266], ["Mg", "4i", 0.3394, 0, 0.1115], ["Ag", "4i", 0.3205, 0, 0.7798], ["Zn", "2a", 0, 0, 0], ["Zn", "4i", 0.3373, 0, 0.4639]]}}, "values": {"formation_energy_eV_per_atom": -0.106, "energy_above_hull_meV_per_atom": 74, "cohesive_energy_eV_per_atom": 1.99, "band_gap_eV": 0.0, "states_at_fermi_level_per_eV_per_atom": 0.25, "unenhanced_sommerfeld_coefficient_mJ_per_K2_per_mol_of_atoms": 0.58, "density_g_per_cm3": 5.41, "volume_Å3_per_atom": 17.35, "magnetic_order": "none", "dimensions_of_bonding": 3, "is_polar": false, "nearest_neighbours_Å": {"Zn–Zn": 2.68, "Ag–Zn": 2.69, "Mg–Ag": 2.79, "Mg–Zn": 2.81}, "neighbours": {"Mg1": "3 Ag at 2.81 Å, 7 Zn (1 at 2.82, 3 at 2.92 and 3 at 3.15 Å) and 4 Mg (1 at 2.97 and 3 at 3.23 Å)", "Mg2": "4 Ag (3 at 2.79 and 1 at 2.82 Å), 4 Zn (3 at 2.81 and 1 at 3.10 Å) and 6 Mg (3 at 3.23 and 3 at 3.28 Å)", "Ag": "4 Zn (1 at 2.69 and 3 at 3.23 Å) and 7 Mg (3 at 2.79, 3 at 2.81 and 1 at 2.82 Å)", "Zn1": "8 Mg (6 at 2.81 and 2 at 2.82 Å) and 6 Ag at 3.23 Å", "Zn2": "3 Zn at 2.68 Å, 1 Ag at 2.69 Å and 7 Mg (3 at 2.92, 1 at 3.10 and 3 at 3.15 Å)"}, "lowest_mixture_of_other_formulas": [{"formula": "MgZn2", "space_group": "P6_3/mmc", "share_of_atoms": 0.5, "formation_energy_eV_per_atom": -0.165, "structure_is_from": "the Materials Project"}, {"formula": "MgAg", "space_group": "Pm-3m", "share_of_atoms": 0.333, "formation_energy_eV_per_atom": -0.211, "structure_is_from": "the Materials Project"}, {"formula": "Mg2Ag", "space_group": "Fd-3m", "share_of_atoms": 0.167, "formation_energy_eV_per_atom": -0.16, "structure_is_from": "Alexandria"}], "energy_above_that_mixture_meV_per_atom": 74}, "notes_on_the_results": {"notes": ["The crystal's relaxation began in space group C2/m with 9 atoms in the primitive cell, and ended within 0.03 Å of the higher symmetry of space group P-3m1.", "No lower state came from starting with parallel spins."]}, "run_times": {"relaxation_and_ground_state": ["The learned potential PET-MAD, first guess at the structure, which DFT may not use (9 atoms): 14 s on 4 vCPUs (AMD EPYC).", "r²SCAN single point, 4 runs (9 atoms): from 10 s (60 k-points, spin-polarised) to 15 s (192 k-points, spin-polarised, light settings) on 4 vCPUs, summing to 50 s.", "r²SCAN relaxation, 3 runs (9 atoms): from 10 s (256 k-points, 6 steps) to 13 s (605 k-points, 5 steps) on 16 vCPUs (AMD EPYC), summing to 34 s.", "r²SCAN single point with band energies (9 atoms, 324 k-points, bands at 392 k-points): 11 s on 16 vCPUs (AMD EPYC).", "Together these used 16 vCPU-minutes."]}}